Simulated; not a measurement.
{"formula": "KIn2F8", "space_group": "C2/m", "property": "effective masses", "method": {"name": "r²SCAN without spin–orbit coupling or phonons, as the bare bands' conductivity masses, averaged over each edge's carriers at 300 K", "program": "The DFT code and BoltzTraP2 26.3.1", "known_error": "We have no test on magnets or on bands as narrow as its holes', whose masses depend strongly on the functional, and whose real carriers often hop as small polarons."}, "notes": ["A carrier's mass is the harmonic mean over directions.", "The distance to the next band is the least at one k-point, among the states within 0.1 eV of the edge.", "A density-of-states mass is that of one band with both spins which would hold as many carriers.", "Spin–orbit coupling on its heavy atoms can change the masses markedly.", "The moments are held in their order, which a real crystal may have lost at 300 K. Another order, even of nearly the same energy, can halve or double a heavy mass.", "Values are capped at 50 mₑ. A heavier mass is only rough, and the interpolation's noise can make it far too light.", "Coordinates of k are in the reciprocal axes of the conventional cell.", "The remaining notes are on the crystal's structure and ground state.", "Where the moments lie on non-metals, the gap in r²SCAN can be far narrower than a hybrid functional's.", "r²SCAN can choose the wrong magnetic order, or give one to a crystal that really has none."], "caution": "Some of these results are doubtful; see the notes after them.", "structure": {"cell": {"a": 6.578, "b": 10.677, "c": 4.088, "beta": 94.48}, "sites": [["K", "2a", 0, 0, 0], ["In", "4h", 0, 0.3068, 0.5], ["F", "4g", 0, 0.2611, 0], ["F", "4i", 0.4414, 0, 0.2098], ["F", "8j", 0.198, 0.1378, 0.5303]], "relaxed_in": "r²SCAN", "starting_structure": "a calculated one from the Alexandria database"}, "values": {"electron_mass_mₑ": 2.7, "electron_masses_by_direction_mₑ": {"along c": 0.98, "normal to the bc plane": 20, "along b": 30}, "electron_density_of_states_mass_mₑ": 3.2, "effective_density_of_conduction_states_at_300_K_per_cm3": 1.4e+20, "conduction_bottom_at": "zone-boundary point k = (0, 1, 0.5)", "distance_to_the_next_conduction_band_of_its_spin_eV": "over 5", "distance_to_the_conduction_bottom_of_the_other_spin_eV": 3.73, "hole_mass_mₑ": 5.8, "hole_masses_by_direction_mₑ": {"along b": 2.2, "along a": 14, "normal to the ab plane": "over 50"}, "hole_density_of_states_mass_mₑ": 12, "effective_density_of_valence_states_at_300_K_per_cm3": 1.1e+21, "valence_top_at": "near k = (0.24, 1, −0.25)", "distance_to_the_next_valence_band_of_its_spin_eV": 0.03, "distance_to_the_valence_top_of_the_other_spin_eV": 0.02}, "ground_state": {"method": "r²SCAN", "program": "dft", "energy_above_hull_meV_per_atom": 24, "magnetic_order": "ferromagnetic", "kind_of_order_is_decided_in_this_method": false}, "notes_on_the_results": {"notes": ["Electrons, whose edge lies at the zone-boundary point k = (0, 1, 0.5): 0.98 mₑ along c, 19.5 normal to the bc plane and 29.7 along b, with a harmonic mean of 2.71. Their density-of-states mass, that of one band with both spins which would hold as many carriers as all their valleys do, is 3.15 mₑ. At the edge's own wavevector, the next band of its spin lies 6.54 eV higher. Among the states within 0.1 eV of the edge, that vertical distance falls to about 5.80 eV. The other spin's edge lies about 3.73 eV higher.", "Holes, whose edge lies at a point near k = (0.24, 1, −0.25): 2.25 mₑ along b, 14.4 along a and 130 normal to the ab plane, with a harmonic mean of 5.76. Their density-of-states mass, that of one band with both spins which would hold as many carriers as all their valleys do, is 12.5 mₑ. At the edge's own wavevector, the next band of its spin lies 0.16 eV lower. Among the states within 0.1 eV of the edge, that vertical distance falls to about 0.03 eV. The other spin's edge lies about 0.02 eV lower.", "The gap of these bands, 1.57 eV, is well under HSE06's, 3.25, so their edges may be other states than the real ones, or have other shapes.", "The remaining notes are on the crystal's structure and ground state.", "The magnetic order is undecided, since the lowest states are too close to rank with confidence."]}, "run_times": {"this_property": ["r²SCAN single point with band energies, 6 runs (11 atoms, 288 k-points, spin-polarised): from 12 s (bands at 1 k-point) to 32 s (bands at 320 k-points) on 16 vCPUs (Intel Xeon), summing to 2.4 min.", "BoltzTraP2, band interpolation and Boltzmann transport (11 atoms, 18 bands, 620 irreducible k-points): 15 s on 4 vCPUs (Intel Xeon).", "Together these used 39 vCPU-minutes."]}}